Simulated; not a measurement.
{"formula": "Fe3Sn2", "space_group": "Pnma", "property": "Bader charges", "method": {"name": "r²SCAN, with Bader's analysis of the density", "program": "our DFT code", "known_error": "In our tests on over 100 crystals, our DFT code's and VASP's mean charges of an element differed by 0.01 e in the median, and by about 0.3 e at most, in perchlorates, where our DFT code's match a calculation with all the electrons."}, "notes": ["Sites are numbered by element in the order of the structure's list, and are given only where an element's atoms differ by 0.05 e or more.", "A Bader charge is not an oxidation state: in a salt it's usually smaller, and in an alloy it also counts how the atoms share the space.", "Our own script averages the atoms' charges, and gives any maximum of the density on a bond between two like atoms of a non-metal or metalloid to those atoms.", "Electrons between the atoms, as in an electride, count as an atom's unless the density has a maximum there.", "The values leave out spin–orbit coupling.", "The remaining notes are on the crystal's structure and ground state.", "r²SCAN puts the magnetic metals Cr, Fe and Co too low in energy beside many of their compounds, so one that has been made can seem unstable, most of all where that element is among its competing phases. r²SCAN puts grey tin, the reference for Sn, about 0.1 eV per atom too far below white tin, the metal (against the real difference in Mehl et al., arXiv:2010.07168). So a metal's formation energy can be about 0.1 eV too high for each Sn atom, as our fit to measured intermetallics also finds, with a wide scatter. That changes its energy above the hull only where elemental Sn is a competing phase.", "r²SCAN can give a metal moments that are too large, or that the real one lacks, and can choose the wrong order."], "caution": "The crystal's structure or ground state is in some doubt; see the notes after the results.", "structure": {"cell": {"a": 7.304, "b": 5.263, "c": 8.407}, "sites": [["Fe", "4c", 0.0899, 0.25, 0.1298], ["Fe", "8d", 0.2217, 0.5127, 0.8732], ["Sn", "4c", 0.396, 0.25, 0.6455], ["Sn", "4c", 0.4456, 0.25, 0.0844]], "relaxed_in": "r²SCAN", "starting_structure": "a guess, made by putting other elements into another crystal's structure, and relaxing or resizing it with learned potentials"}, "values": {"mean_charges_e": {"Fe": 0.03, "Sn": -0.05}, "charges_of_unlike_sites_e": {"Fe1": -0.03, "Fe2": 0.06, "Sn1": -0.08, "Sn2": -0.02}, "mean_basin_volumes_Å3": {"Fe": 13.0, "Sn": 20.9}}, "ground_state": {"method": "r²SCAN", "program": "our DFT code", "energy_above_hull_meV_per_atom": 89, "magnetic_order": "ferromagnetic"}, "notes_on_the_results": {"notes": ["The remaining notes are on the crystal's structure and ground state.", "Another structure of this formula, one from the Materials Project in space group R-3m, lies 18 meV per atom below the crystal."]}, "run_times": {"this_property": ["Our DFT code, r²SCAN single point with Bader charges (20 atoms, 280 k-points, spin-polarised): 2.6 min on 16 vCPUs (Intel Xeon)."]}}